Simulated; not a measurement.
{"formula": "Li(O2)4", "space_group": "R-3m", "property": "magnetic ordering temperature, exchange couplings and magnons", "method": {"name": "r²SCAN linear response, with a classical Monte Carlo", "program": "The DFT code and UppASD 6.0.2", "known_error": "Our tests had too few crystals with such spins to give its error, but a weak ferromagnet's temperature can be over ten times too high."}, "notes": ["These values belong to the calculated collinear order, which may well not be the real one, and another order would have others.", "The spins are turned slightly, with all the electrons free to relax, and the energy is mapped on E = −Σ J e·e over pairs of unit vectors, so a positive J favours parallel spins.", "The response is on a k-mesh of 252 points, with 102 empty bands and a smearing of 0.05 eV.", "The Curie–Weiss temperature is much rougher than an ordering temperature, and can have the wrong sign where couplings compete.", "An element's sites are numbered as they come in the structure.", "The remaining notes are on the crystal's structure and ground state.", "r²SCAN can give a metal moments that are too large, or that the real one lacks, and can choose the wrong order."], "caution": "Some of these results are doubtful; see the notes after them.", "structure": {"cell": {"a": 5.764, "c": 11.387}, "sites": [["Li", "3a", 0, 0, 0], ["O", "6c", 0, 0, 0.4472], ["O", "18h", 0.1661, 0.8339, 0.7789]], "relaxed_in": "r²SCAN", "starting_structure": "a calculated one from the Alexandria database"}, "values": {"curie_temperature_K": null}, "ground_state": {"method": "r²SCAN", "program": "dft", "energy_above_hull_meV_per_atom": 56, "magnetic_order": "ferrimagnetic", "kind_of_order_is_decided_in_this_method": false}, "notes_on_the_results": {"notes": ["None of the figures below is given as a value, since its spins lie on molecules or small clusters, whose atoms turn together, and the model takes each atom for a spin of its own.", "An oxide or a halide without a gap is often a false metal, whose couplings can be far from the real crystal's.", "In this calculation it is a metal. Its spins are O2 0.80 and O1 0.90 μB, with what they induce around them.", "The chief couplings in meV, each with the first atom's number of such neighbours and how their spins lie: O1–O1 +781.4 (1 at 1.20 Å, parallel); O2–O2 +635.6 (1 at 1.24 Å, parallel), +4.6 (2 at 2.87 Å, parallel), +6.5 (2 at 2.89 Å, parallel), +0.20 (2 at 3.05 Å, parallel); O2–O1 +0.09 to +0.15 (2 at 2.88 Å, opposed), −14.5 (2 at 3.13 Å, opposed).", "All of one atom's couplings add up to: O2 +677, O1 +868 meV. In such a sum each counts as positive where it favours this order. The model fades them out between 7 and 14 Å, and each sum is of the faded ones, though the chief couplings are given whole. In the model, parallel spins lie 41 meV per spin above this order, with the structure held.", "In the model this order is stable against every small turn, so no spiral, canting or other order lies lower.", "In a classical Monte Carlo (UppASD) it orders at 238 K, against 3100 K in mean field. Many other orders have almost the same energy, and the order in which the simulated sample began may only be frozen in, so the Monte Carlo's figure is an upper bound. The Curie–Weiss temperature is +2500 K. In a ferrimagnet the Curie–Weiss temperature describes only the susceptibility far above the transition, and says little about the transition itself.", "Magnons, by UppASD's linear spin-wave theory without anisotropy: their band is 3660 meV wide, and the stiffness D of ħω = Dq² is 167 meV Å², the geometric mean of three principal values that run from 26 to 420. That is an exchange stiffness A of 1.8 pJ/m. The higher magnons would be broadened by the electrons' spin flips.", "The remaining notes are on the crystal's structure and ground state.", "The crystal's relaxation began in space group P1 with 9 atoms in the primitive cell, and ended within 0.03 Å of the higher symmetry of space group R-3m.", "The magnetic order is undecided, since the lowest states are too close to rank with confidence.", "The crystal's O₂ or O₃ groups have unpaired electrons, which r²SCAN spreads into a band. The superoxides of K, Rb and Cs are really insulators (Kováčik et al., 2012, arXiv:1206.1423), and this crystal may well be one too."]}, "run_times": {"this_property": ["r²SCAN single point (9 atoms, 150 k-points, spin-polarised, light settings): 22 s on 4 vCPUs (AMD EPYC).", "r²SCAN single point with exchange couplings (9 atoms, 252 k-points, spin-polarised): 17 min on 16 vCPUs (AMD EPYC).", "UppASD, classical Heisenberg Monte Carlo temperature scan with the model's ground state and spin waves (8 spins and 3,380 couplings per cell, supercells of some thousands of spins): 27 s on 16 vCPUs (AMD EPYC).", "Together these used 4.6 vCPU-hours."]}}